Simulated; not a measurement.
{"formula": "Sc2CoZn3", "space_group": "R-3m", "property": "magnetic ground state among collinear orders", "method": {"name": "r²SCAN", "program": "dft", "known_error": "On metals of V to Ni other than oxides and halides in our tests, it told rightly whether a magnet has a net moment or is an antiferromagnet in 82 of 96, made strong magnets' net moments 14% too large on average, and gave moments to 13 of 22 that have no magnetic order. Its competing phases and elements may have used any of our builds. Put on one zero, their energies agreed within 0.13 meV per atom in nine of ten, but about one magnetic run in fifty ended in another state."}, "notes": ["The moments are spins alone, and a site's is that within a sphere whose radius is about 0.4 of its atom's shortest bond.", "The polarisation is averaged over about 0.1 eV.", "Moments that are too large can reverse the polarisation's sign, as they do in iron.", "r²SCAN puts the magnetic metals Cr, Fe and Co too low in energy beside many of their compounds, so one that has been made can seem unstable, most of all where that element is among its competing phases.", "In our tests r²SCAN made most magnetic metals' net moments too large, a few by over half. A weak moment can be several times too large, and even a large one may not be real."], "caution": "Some of these results are doubtful; see the notes after them.", "values": {"magnetic_order": "ferromagnetic", "kind_of_order_is_decided_in_this_method": true, "net_moment_μB_per_formula_unit": 0.74, "magnetisation_T": 0.091, "site_moments_μB": {"Sc": -0.18, "Co": 1.52}, "spin_polarisation_at_fermi_level_percent": 5, "list_of_orders": [{"order": "parallel spins", "energy_meV_per_magnetic_atom": 0}, {"order": "spins opposed in 1/3 of the Co–Co pairs at 5.07 Å and 1/6 at 5.16 Å", "energy_meV_per_magnetic_atom": 54}, {"order": "spins opposed in 2/3 of the Co–Co pairs at 5.07 Å and 1/3 at 5.16 Å", "energy_meV_per_magnetic_atom": 97}, {"order": "spins opposed in 2/3 of the Co–Co pairs at 5.07 Å and 2/3 at 5.16 Å", "energy_meV_per_magnetic_atom": 119}]}, "structure": {"cell": {"a": 5.069, "c": 12.741}, "sites": [["Sc", "6c", 0, 0, 0.3736], ["Co", "3a", 0, 0, 0], ["Zn", "9d", 0.5, 0, 0.5]], "relaxed_in": "r²SCAN", "starting_structure": "a calculated one from the Alexandria database"}, "ground_state": {"method": "r²SCAN", "program": "dft", "energy_above_hull_meV_per_atom": 37}, "notes_on_the_results": {"notes": ["By their coarse meshes of k-points, the list's energies can be several meV off.", "This is the lowest state found from six collinear starts. The list's distances and energies, per Co, are from rougher runs with fewer k-points, on the structure relaxed from parallel spins. With the two compared states relaxed and with the full k-points, the best other state of short period (spins opposed in 2/3 of the pairs at 5.07 Å and 1/3 at 5.16 Å) lies 94 meV per Co higher. An order that turns over less often, as with two layers up and two down, or unevenly, as with one spin in four, lies closer to parallel spins, at +54 meV per Co in the rougher runs, but isn't counted as the best other state. The list leaves out further states, from +130 up."]}}